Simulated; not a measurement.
{"formula": "CaGaSn", "space_group": "P6_3/mmc", "property": "surface energy and work function", "of": {"face": "(0 0 0 1)", "termination": "half a plane of Ca, with Sn at 2.04 Å beneath it as cut"}, "method": {"name": "r²SCAN on a slab", "program": "dft", "known_error": "In our r²SCAN tests, work functions were 0.2 eV too low on average and up to 0.7 (37 faces of 16 crystals), and five elements' mean surface energies within 21% of measurement; compounds' are untested."}, "notes": ["The surface stress is rough: in our test on one face of a metal, it went from 0.8 to 1.9 N/m with the mesh and the thickness.", "The cut leaves half of one plane on each side, and a face that ends in a whole plane can have very different values.", "The cut breaks 17.4 Ca–Sn (3.29 Å) bonds per nm², for the two new faces together.", "The slab is bare and stoichiometric. A learned potential (PET-OMat) chose its cut and starting positions, from which r²SCAN relaxed it. A reconstruction may have been missed, and no other thickness was tried.", "The values leave out spin–orbit coupling."], "caution": "Some of these results are doubtful; see the notes after them.", "structure": {"cell": {"a": 4.468, "c": 17.753}, "sites": [["Ca", "2a", 0, 0, 0], ["Ca", "2b", 0, 0, 0.25], ["Ga", "4f", "1/3", "2/3", 0.1665], ["Sn", "4f", "1/3", "2/3", 0.6146]], "relaxed_in": "r²SCAN", "starting_structure": "a calculated one from the Materials Project", "slab": {"atoms": 24, "thickness_A": 17.8, "surface_cell": {"a": 4.47, "b": 7.74, "gamma": 90.0}}}, "values": {"surface_energy_J_per_m2": 0.76, "work_function_eV": null, "tensile_surface_stress_averaged_over_directions_N_per_m": -0.4, "outer_atoms_move_out_from_slab_middle_A": {"Ca": -0.51}}, "ground_state": {"method": "r²SCAN", "program": "dft", "energy_above_hull_meV_per_atom": 0, "magnetic_order": "none"}, "notes_on_the_results": {"notes": ["The crystal has next to no gap, but the slab has one of 0.25 eV, and its Fermi level is taken at the middle of that. So its levels are unreliable, and aren't given as values."]}, "run_times": {"this_property": ["The learned potential PET-OMat, first guess at the structure, which DFT may not use (12 atoms): 15 s on 4 vCPUs (AMD EPYC).", "The learned potential PET-OMat, screening and relaxations of candidate slabs, 3 runs (at most 112 atoms): from 31 s (1 face) to 5.2 min (14 faces) on 16 vCPUs (AMD EPYC), summing to 6.6 min.", "r²SCAN relaxation in a fixed cell, 4 runs (cell with vacuum): from 66 s (36 atoms, 27 k-points, 5 steps) to 2.2 min (48 atoms, 18 k-points, 7 steps) on 16 vCPUs (AMD EPYC), summing to 6.4 min.", "r²SCAN single point, 7 runs: from 41 s (24 atoms, 91 k-points, cell with vacuum) to 1.9 min (36 atoms, 52 k-points, cell with vacuum) on 16 vCPUs (AMD EPYC), summing to 7.9 min.", "r²SCAN single point with band energies (24 atoms, 91 k-points, bands at 26 k-points, cell with vacuum): 54 s on 16 vCPUs (AMD EPYC).", "Together these used 5.8 vCPU-hours.", "These runs were for 4 cuts of its faces together."]}}